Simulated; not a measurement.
{"formula": "SrLa3In4", "space_group": "P4/mmm", "property": "electric field gradients and quadrupole couplings", "method": {"name": "r²SCAN", "program": "dft", "known_error": "In our tests on 74 crystals, 83 quadrupole couplings of various elements lay typically 10% from the measured ones, and within 25% four times in five, though small ones can be far off."}, "notes": ["The gradients are for atoms at rest. Vzz is the tensor's principal value of largest size. A coupling is the size of eQVzz/h, for the isotope's tabulated quadrupole moment Q (Stone, IAEA, INDC(NDS)-0833, 2021). A site's number counts its element's sites in the structure's order.", "Spin–orbit coupling is left out, which can move the gradients at and beside In. In our tests it moved some heavy elements' by next to nothing, and Bi's in Bi₂Se₃ by over half."], "caution": "Some of these results are doubtful; see the notes after them.", "structure": {"cell": {"a": 5.61, "c": 8.005}, "sites": [["Sr", "1a", 0, 0, 0], ["La", "1b", 0, 0, 0.5], ["La", "1c", 0.5, 0.5, 0], ["La", "1d", 0.5, 0.5, 0.5], ["In", "4i", 0, 0.5, 0.2516]], "relaxed_in": "r²SCAN", "starting_structure": "a calculated one from the Alexandria database"}, "values": {"sites": {"Sr": {"Vzz_1e21_V_per_m2": 0.23, "asymmetry": 0.0, "isotope": "87Sr", "quadrupole_coupling_size_MHz": 1.72, "highest_NQR_line_MHz": 0.286}, "La1": {"Vzz_1e21_V_per_m2": 2.86, "asymmetry": 0.0, "isotope": "139La", "quadrupole_coupling_size_MHz": 14.3, "highest_NQR_line_MHz": 3.06}, "La2": {"Vzz_1e21_V_per_m2": -2.99, "asymmetry": 0.0, "isotope": "139La", "quadrupole_coupling_size_MHz": 14.9, "highest_NQR_line_MHz": 3.19}, "La3": {"Vzz_1e21_V_per_m2": -0.55, "asymmetry": 0.0, "isotope": "139La", "quadrupole_coupling_size_MHz": 2.73, "highest_NQR_line_MHz": 0.585}, "In": {"Vzz_1e21_V_per_m2": 2.05, "asymmetry": 0.66, "Vzz_axis": "at right angles to c", "isotope": "115In", "quadrupole_coupling_size_MHz": 38.2, "highest_NQR_line_MHz": 6.13}}}, "ground_state": {"method": "r²SCAN", "program": "dft", "energy_above_hull_meV_per_atom": 31, "magnetic_order": "none"}, "notes_on_the_results": {"notes": ["By Löwdin's projections, In's p orbital along the axis of Vzz holds 0.72 electrons, and the two across it 0.72 each on average. These counts move charge from anions to cations, so they compare only between sites with like neighbours, and to about 0.03 electron. In our tests an imbalance of under 0.2 electron followed the gradient poorly.", "At Sr, La1, La2 and La3, a coarser mesh of k-points may change the gradient by up to a quarter, or by 0.04 × 10²¹ V/m² where it is small."]}, "run_times": {"this_property": ["r²SCAN single point with electric field gradients (8 atoms, 1,620 k-points): 18 s on 16 vCPUs (AMD EPYC).", "r²SCAN single point with electric field gradients (8 atoms, 720 k-points): 23 s on 4 vCPUs (AMD EPYC).", "r²SCAN single point (8 atoms, 384 k-points): 23 s on 4 vCPUs (AMD EPYC).", "Together these used 7.9 vCPU-minutes."]}}